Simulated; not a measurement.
{"formula": "Sr2MgCl6", "space_group": "P2_1/c", "property": "Bader charges", "method": {"name": "r²SCAN+rVV10, with Bader's analysis of the density", "program": "our DFT code", "known_error": "In our tests on over 100 crystals, our DFT code's and VASP's mean charges of an element differed by 0.01 e in the median, and by about 0.3 e at most, in perchlorates, where our DFT code's match a calculation with all the electrons."}, "notes": ["A Bader charge is not an oxidation state: in a salt it's usually smaller, and in an alloy it also counts how the atoms share the space.", "Our own script averages the atoms' charges, and gives any maximum of the density on a bond between two like atoms of a non-metal or metalloid to those atoms.", "The remaining notes are on the crystal's structure and ground state.", "The gap of a halide in r²SCAN+rVV10 is typically 25 to 35% too narrow, by our tests."], "structure": {"cell": {"a": 6.453, "b": 7.515, "c": 11.106, "beta": 123.74}, "sites": [["Sr", "4e", 0.2831, 0.107, 0.745], ["Mg", "2a", 0, 0, 0], ["Cl", "4e", 0.1397, 0.0299, 0.2536], ["Cl", "4e", 0.214, 0.701, 0.056], ["Cl", "4e", 0.3764, 0.1656, 0.0548]], "relaxed_in": "r²SCAN+rVV10", "starting_structure": "a calculated one from the Alexandria database"}, "values": {"mean_charges_e": {"Sr": 1.65, "Mg": 1.73, "Cl": -0.84}, "mean_basin_volumes_Å3": {"Sr": 18.3, "Mg": 5.3, "Cl": 30.3}}, "ground_state": {"method": "r²SCAN+rVV10", "program": "our DFT code", "energy_above_hull_meV_per_atom": 2, "magnetic_order": "none"}, "run_times": {"this_property": ["Our DFT code, r²SCAN+rVV10 single point with Bader charges (18 atoms, 96 k-points): 17 s on 16 vCPUs (Intel Xeon)."]}}